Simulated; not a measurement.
{"formula": "MgBeO2", "space_group": "Pna2_1", "property": "electronic permittivity and Born charges", "method": {"name": "HSE06 perturbation theory, with the ions held, on the structure from r²SCAN", "program": "dft", "known_error": "In our tests of HSE06 on 19 crystals without moments, the electronic permittivity was typically 2% from the measured one, and at worst 35% too low."}, "notes": ["The indices and the reflectance, at normal incidence, hold well below the gap and above the vibrations, and the polarisability is by Clausius and Mossotti's relation. A single permittivity is a mean over directions, and the single index and the reflectance follow from the mean electronic permittivity. The principal indices are listed lowest first, and the birefringence is their spread.", "Tensors have x along a and y in the plane of a and b, and a Born tensor is that of the atom at its site's listed position, with a row for each direction of the field. An element's sites are numbered in the structure's order.", "The structure's stability wasn't tested in HSE06.", "The remaining notes are on the crystal's structure and ground state.", "The gap in r²SCAN is typically 20 to 30% too narrow, by our tests."], "structure": {"cell": {"a": 5.135, "b": 6.017, "c": 4.679}, "sites": [["Mg", "4a", 0.099, 0.1213, 0], ["Be", "4a", 0.0703, 0.6247, 0.0152], ["O", "4a", 0.0468, 0.5982, 0.3634], ["O", "4a", 0.1083, 0.1504, 0.4261]], "relaxed_in": "r²SCAN", "starting_structure": "a calculated one from the Alexandria database"}, "values": {"electronic_permittivity": 2.84, "refractive_index": 1.68, "principal_refractive_indices": [1.679, 1.683, 1.691], "birefringence": 0.011, "reflectance_below_the_gap": 0.065, "electronic_polarisability_Å3_per_formula_unit": 3.28, "electronic_permittivity_tensor": [[2.83, 0, 0], [0, 2.82, 0], [0, 0, 2.86]], "born_charges_e": [{"site": "Mg", "mean": 1.95, "tensor": [[1.89, -0.01, 0], [-0.04, 1.92, -0.02], [0, -0.01, 2.04]]}, {"site": "Be", "mean": 1.79, "tensor": [[1.83, -0.03, -0.01], [-0.01, 1.78, 0.01], [0, 0.03, 1.78]]}, {"site": "O1", "mean": -1.85, "tensor": [[-1.64, -0.1, 0.09], [-0.12, -1.85, 0.19], [0.09, 0.2, -2.06]]}, {"site": "O2", "mean": -1.9, "tensor": [[-2.08, 0.16, -0.04], [0.2, -1.84, -0.07], [-0.04, -0.08, -1.76]]}]}, "ground_state": {"method": "r²SCAN", "program": "dft", "energy_above_hull_meV_per_atom": 103, "magnetic_order": "none"}, "run_times": {"this_property": ["HSE06 single point (16 atoms, 3×3×3 k-mesh): 11 s on 16 vCPUs (AMD EPYC).", "HSE06 DFPT permittivity and Born charges with their ground state (16 atoms, 3×3×3 k-mesh, further k-points of its own for the field's response): 28 s on 16 vCPUs (AMD EPYC).", "Together these used 10 vCPU-minutes."]}}